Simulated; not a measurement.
{"formula": "Rb2Be2Si2O7", "space_group": "Pnn2", "property": "band gap", "method": {"name": "HSE06, without phonons or spin–orbit coupling, but for the values that name the coupling", "program": "dft"}, "values": {"band_gap_eV": 6.24, "gap_type": "direct", "valence_top_at": "Γ", "conduction_bottom_at": "Γ", "least_direct_gap_eV": 6.24, "band_gap_with_spin_orbit_eV": 6.24}, "structure": {"cell": {"a": 5.146, "b": 8.307, "c": 8.917}, "sites": [["Rb", "2a", 0, 0, 0], ["Rb", "2b", 0, 0.5, 0.0518], ["Be", "4c", 0.0026, 0.257, 0.6869], ["Si", "4c", 0.0022, 0.1976, 0.3561], ["O", "2a", 0, 0, 0.3665], ["O", "4c", 0.0765, 0.2634, 0.5208], ["O", "4c", 0.215, 0.2461, 0.8064], ["O", "4c", 0.2166, 0.2499, 0.2334]], "relaxed_in": "r²SCAN", "starting_structure": "a calculated one from the Materials Project"}, "ground_state": {"method": "r²SCAN", "program": "dft", "energy_above_hull_meV_per_atom": 2, "band_gap_eV": 5.1, "magnetic_order": "none"}, "notes_on_the_results": {"notes": ["Spin–orbit coupling doesn't change the gap in r²SCAN on this structure, and so is taken not to change HSE06's."], "on_the_method": {"known_error": "In our tests on 19 crystals other than halides to which it gave over 6 eV, HSE06 missed the measured gap, mostly an edge of absorption, by 0.65 eV on average, and was usually too narrow."}}, "run_times": {"this_property": ["HSE06 single point with band energies (26 atoms, 16 k-points, bands at 1 k-point): 30 s on 16 vCPUs (AMD EPYC).", "r²SCAN+SOC single point with band energies (26 atoms, 24 k-points, with a search for the band edges over many further k-points): 92 s on 16 vCPUs (AMD EPYC).", "Together these used 33 vCPU-minutes.", "Of these, the runs added for a study of the band edges with spin–orbit coupling (methods run: r²SCAN+SOC) used 25 vCPU-minutes.", "A calculation may also rest on runs that weren't added for it."]}}